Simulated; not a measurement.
{"formula": "Tl3Ca2PaSe6", "space_group": "C2/m", "property": "band gap", "method": {"name": "HSE06, without phonons or spin–orbit coupling, but for the values that name the coupling", "program": "dft", "known_error": "In our three tests on gaps that end in an empty f level, HSE06 without spin–orbit coupling lay 0 to 1.1 eV above the measured optical gap."}, "notes": ["The change that spin–orbit coupling makes to the gap is from HSE06 made self-consistent with it.", "Coordinates of k are in the reciprocal axes of the conventional cell.", "The remaining notes are on the crystal's structure and ground state.", "Few compounds of Pa have been made, so a missing competing phase is likelier than usual."], "values": {"band_gap_eV": 2.09, "gap_type": "indirect", "valence_top_at": "zone-boundary point k = (0, 0, 0.5)", "conduction_bottom_at": "zone-boundary point k = (0.5, 0.5, −0.5)", "least_direct_gap_eV": 2.12, "least_direct_gap_at": "zone-boundary point k = (0, 0, 0.5)", "band_gap_with_spin_orbit_eV": 1.96, "least_direct_gap_with_spin_orbit_eV": 2.02}, "structure": {"cell": {"a": 7.277, "b": 12.566, "c": 8.006, "beta": 107.41}, "sites": [["Tl", "2a", 0, 0, 0], ["Tl", "4g", 0, 0.3296, 0], ["Ca", "4h", 0, 0.166, 0.5], ["Pa", "2d", 0, 0.5, 0.5], ["Se", "4i", 0.2569, 0, 0.7129], ["Se", "8j", 0.2262, 0.3428, 0.7062]], "relaxed_in": "r²SCAN+rVV10", "starting_structure": "a calculated one from the Alexandria database"}, "ground_state": {"method": "r²SCAN+rVV10", "program": "dft", "energy_above_hull_meV_per_atom": 0, "band_gap_eV": 1.36, "band_gap_with_spin_orbit_eV": 1.22, "magnetic_order": "none"}, "run_times": {"this_property": ["HSE06 single point with band energies, 2 runs (12 atoms): 74 s (18 k-points, bands at 1 k-point) and 5.0 min (45 k-points, bands at 6 k-points) on 16 vCPUs (AMD EPYC).", "HSE06+SOC single point with band energies (12 atoms, 18 k-points, bands at 1 k-point): 4.5 min on 32 vCPUs (AMD EPYC).", "Together these used 4.1 vCPU-hours."]}}